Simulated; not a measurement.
{"formula": "Pd5AlTe", "space_group": "P4/mmm", "property": "relaxed structure and formation energy", "method": {"name": "r²SCAN", "program": "dft", "known_error": "On alloys and other crystals with few anions or none in our tests, it missed measured formation enthalpies by 0.05 eV per atom and volumes by 1.5% on average. Its competing phases and elements may have used one too. Put on one zero, their energies agreed within 0.13 meV per atom in nine of ten, but about one magnetic run in fifty ended in another state."}, "notes": ["A learned potential took the relaxation's first steps, and DFT finished it. No distortion of lower symmetry was looked for, except any that an order of spins or orbitals brings, so the crystal may be unstable against one.", "The values with spin–orbit coupling rest on a further run, with no atom moved. All the others leave it out.", "The hull is built from a list of measured and predicted phases of these elements, in the same method. Most of those were relaxed by a learned potential and then loosely by DFT, which in a few left the potential's cell as it was.", "In our tests the cohesive energies of 22 transition metals missed by 0.4 eV per atom on average, and a compound carries its elements' errors in proportion.", "The states at the Fermi level are averaged over about 0.1 eV.", "A label such as Pd1 counts that element's sites, in the structure's order.", "The formation energy is relative to fcc Pd (ferromagnetic in r²SCAN, unlike the real metal; the moments lower that metal by about 10 meV per Pd atom), fcc Al and trigonal Te.", "Our list of phases has no other structure of this formula, so none was compared."], "structure": {"cell": {"a": 4.011, "c": 7.267}, "sites": [["Pd", "1a", 0, 0, 0], ["Pd", "4i", 0, 0.5, 0.2509], ["Al", "1c", 0.5, 0.5, 0], ["Te", "1b", 0, 0, 0.5]], "relaxed_in": "r²SCAN", "before_relaxation": {"source": "a calculated one, made by putting other elements into a structure from the Materials Project or the Crystallography Open Database and relaxing it with the learned potential PET-OMat", "space_group": "P4/mmm", "cell": {"a": 4.037, "c": 7.312}, "sites": [["Pd", "1a", 0, 0, 0], ["Pd", "4i", 0, 0.5, 0.2518], ["Al", "1c", 0.5, 0.5, 0], ["Te", "1b", 0, 0, 0.5]]}}, "values": {"formation_energy_eV_per_atom": -0.508, "energy_above_hull_meV_per_atom": 13, "cohesive_energy_eV_per_atom": 4.27, "band_gap_eV": 0.0, "states_at_fermi_level_per_eV_per_atom": 0.46, "unenhanced_sommerfeld_coefficient_mJ_per_K2_per_mol_of_atoms": 1.09, "density_g_per_cm3": 9.75, "volume_Å3_per_atom": 16.71, "magnetic_order": "none", "formation_energy_with_spin_orbit_eV_per_atom": -0.5, "band_gap_with_spin_orbit_eV": 0.0, "states_at_fermi_level_with_spin_orbit_per_eV_per_atom": 0.47, "dimensions_of_bonding": 3, "is_polar": false, "nearest_neighbours_Å": {"Pd–Te": 2.7, "Pd–Al": 2.71, "Pd–Pd": 2.71}, "neighbours": {"Pd1": "8 Pd at 2.71 Å and 4 Al at 2.84 Å [cuboctahedron]", "Pd2": "2 Te at 2.70 Å, 6 Pd (2 at 2.71 and 4 at 2.84 Å) and 2 Al at 2.71 Å", "Al": "12 Pd (8 at 2.71 and 4 at 2.84 Å) [cuboctahedron]", "Te": "8 Pd at 2.70 Å [distorted TePd₈ cube]"}, "lowest_mixture_of_other_formulas": [{"formula": "Pd3Te2", "space_group": "R32", "share_of_atoms": 0.357, "formation_energy_eV_per_atom": -0.398, "structure_is_from": "OQMD"}, {"formula": "Pd13Al5", "space_group": "C2/m", "share_of_atoms": 0.321, "formation_energy_eV_per_atom": -0.714, "structure_is_by_analogy": true}, {"formula": "Pd5Al", "space_group": "Pnma", "share_of_atoms": 0.321, "formation_energy_eV_per_atom": -0.463, "structure_is_from": "the Materials Project"}], "energy_above_that_mixture_meV_per_atom": 13}, "notes_on_the_results": {"notes": ["The relaxed crystal is itself among the listed phases, one from Alexandria.", "No lower state came from starting with parallel spins."]}, "run_times": {"relaxation_and_ground_state": ["The learned potential PET-MAD, first guess at the structure, which DFT may not use (7 atoms): 10 s on 4 vCPUs (Intel Xeon).", "r²SCAN single point, 5 runs (7 atoms): from 6 s (72 k-points, spin-polarised) to 14 s (720 k-points) on 4 vCPUs, summing to 50 s.", "r²SCAN relaxation (7 atoms, 405 k-points, 4 steps): 17 s on 4 vCPUs (AMD EPYC).", "r²SCAN relaxation (7 atoms, 720 k-points, 5 steps): 10 s on 16 vCPUs (AMD EPYC).", "r²SCAN single point with band energies (7 atoms, 384 k-points, bands at 175 k-points): 16 s on 4 vCPUs (AMD EPYC).", "r²SCAN single point with density of states (7 atoms, 144 k-points, 1,152-point k-mesh for the density of states): 14 s on 4 vCPUs (AMD EPYC).", "r²SCAN+SOC single point with density of states (7 atoms, 144 k-points, 1,152-point k-mesh for the density of states): 14 s on 16 vCPUs (AMD EPYC).", "Together these used 14 vCPU-minutes."]}}